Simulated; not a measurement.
{"formula": "La2NiZn3", "space_group": "Pmm2", "property": "relaxed structure and formation energy", "method": {"name": "r²SCAN", "program": "dft", "known_error": "On alloys and other crystals with few anions or none in our tests, it missed measured formation enthalpies by 0.05 eV per atom and volumes by 1.5% on average. Its competing phases and elements may have used any of our builds. Put on one zero, their energies agreed within 0.13 meV per atom in nine of ten, but about one magnetic run in fifty ended in another state."}, "notes": ["A learned potential took the relaxation's first steps, and DFT finished it. No distortion of lower symmetry was looked for, except any that an order of spins or orbitals brings, so the crystal may be unstable against one.", "The hull is built from a list of measured and predicted phases of these elements, in the same method. Most of those were relaxed by a learned potential and then loosely by DFT, which in a few left the potential's cell as it was.", "In our tests the cohesive energies of 22 transition metals missed by 0.4 eV per atom on average, and a compound carries its elements' errors in proportion.", "The states at the Fermi level are averaged over about 0.1 eV.", "A label such as La1 counts that element's sites, in the structure's order.", "The formation energy is relative to double hcp La, ferromagnetic fcc Ni and hcp Zn.", "Our list of phases has no other structure of this formula, so none was compared."], "caution": "Some of these results are doubtful; see the notes after them.", "values": {"formation_energy_eV_per_atom": -0.348, "energy_above_hull_meV_per_atom": 34, "cohesive_energy_eV_per_atom": 3.17, "band_gap_eV": 0.0, "states_at_fermi_level_per_eV_per_atom": 0.76, "unenhanced_sommerfeld_coefficient_mJ_per_K2_per_mol_of_atoms": 1.78, "density_g_per_cm3": 6.73, "volume_Å3_per_atom": 21.89, "magnetic_order": "none", "dimensions_of_bonding": 3, "is_polar": true, "nearest_neighbours_Å": {"Ni–Zn": 2.54, "Zn–Zn": 2.57, "La–Ni": 3.02, "La–Zn": 3.09}, "neighbours": {"La1": "2 Ni at 3.02 Å, 10 Zn (4 at 3.15, 4 at 3.30 and 2 at 3.37 Å) and 2 La at 3.86 Å", "La2": "8 Zn (2 at 3.09, 4 at 3.25 and 2 at 3.26 Å), 4 Ni at 3.18 Å and 2 La at 3.86 Å", "Ni": "3 Zn (1 at 2.54 and 2 at 2.55 Å) and 6 La (2 at 3.02 and 4 at 3.18 Å)", "Zn1": "1 Ni at 2.54 Å, 2 Zn at 2.57 Å and 6 La (4 at 3.25 and 2 at 3.37 Å)", "Zn2": "2 Ni at 2.55 Å, 1 Zn at 2.59 Å and 6 La (2 at 3.09 and 4 at 3.15 Å)", "Zn3": "3 Zn (2 at 2.57 and 1 at 2.59 Å) and 6 La (2 at 3.26 and 4 at 3.30 Å)"}, "shortest_distances_of_other_pairs_Å": {"Ni–Ni": 3.86}, "lowest_mixture_of_other_formulas": [{"formula": "LaNiZn2", "space_group": "Cmcm", "share_of_atoms": 0.462, "formation_energy_eV_per_atom": -0.406, "structure_is_by_analogy": true}, {"formula": "La11Ni4Zn9", "space_group": "Cmmm", "share_of_atoms": 0.308, "formation_energy_eV_per_atom": -0.332, "structure_is_from": "Alexandria"}, {"formula": "LaZn2", "space_group": "Imma", "share_of_atoms": 0.231, "formation_energy_eV_per_atom": -0.4, "structure_is_from": "the Materials Project"}], "energy_above_that_mixture_meV_per_atom": 34}, "structure": {"cell": {"a": 3.857, "b": 4.459, "c": 7.636}, "sites": [["La", "1a", 0, 0, 0], ["La", "1b", 0, 0.5, 0.46], ["Ni", "1c", 0.5, 0, 0.3047], ["Zn", "1c", 0.5, 0, 0.6379], ["Zn", "1d", 0.5, 0.5, 0.1437], ["Zn", "1d", 0.5, 0.5, 0.805]], "relaxed_in": "r²SCAN", "before_relaxation": {"source": "a calculated one from the Alexandria database", "space_group": "Pmm2", "cell": {"a": 3.789, "b": 4.516, "c": 7.766}, "sites": [["La", "1a", 0, 0, 0], ["La", "1b", 0, 0.5, 0.4581], ["Ni", "1c", 0.5, 0, 0.3033], ["Zn", "1c", 0.5, 0, 0.6369], ["Zn", "1d", 0.5, 0.5, 0.1431], ["Zn", "1d", 0.5, 0.5, 0.8044]]}}, "notes_on_the_results": {"notes": ["In a separate calculation of its elastic constants at 0 K, a strain lowered the structure's energy, so it came out mechanically unstable. These values are for it undistorted.", "The relaxed crystal is itself among the listed phases, one from Alexandria.", "No lower state came from starting with parallel or opposed spins."]}, "run_times": {"relaxation_and_ground_state": ["The learned potential PET-OMat, first guess at the structure, which DFT may not use (6 atoms): 9 s on 4 vCPUs (AMD EPYC).", "r²SCAN single point, 12 runs: from 7 s (6 atoms, 256 k-points, light settings) to 75 s (12 atoms, 128 k-points, spin-polarised, light settings) on 4 vCPUs, summing to 6.2 min.", "r²SCAN single point (6 atoms, 252 k-points, spin-polarised, light settings): 3 s on one H100 GPU.", "r²SCAN relaxation, 2 runs (6 atoms): 54 s (700 k-points, 4 steps) and 1.9 min (280 k-points, 6 steps) on 4 vCPUs.", "r²SCAN single point with band energies (6 atoms, 336 k-points, bands at 292 k-points): 10 s on 16 vCPUs (AMD EPYC).", "Together these used 39 vCPU-minutes and 3 s of an H100."]}}